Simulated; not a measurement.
{"material": "amorphous Zr₅₆Hf₄₄ oxide", "nominal_atomic_percent": {"Hf": 14.67, "O": 66.67, "Zr": 18.67}, "how_its_cells_were_made": "The learned potential PET-MAD-S 1.6 cooled 6 melts of about 102 atoms (starting temperature 4000 to 4500 K) at 95 to 270 K/ps, with its pressure corrected to DFT's, to 45% of their starting temperature, and then to 300 K in a few ps. VASP, in r²SCAN+rVV10 without spin, then relaxed each glass's atoms and volume at 0 K. Springs kept the hot anions from pairing. So fast a quench leaves more disorder than a real glass has, and the composition may really crystallise or unmix.", "cells": 6, "density": {"method": "The volume that VASP's r²SCAN+rVV10 gave after the learned potential's quench.", "known_error": "It was 4% from the measured density (root mean square) in 45 oxide glasses and dense films.", "g_per_cm3": 7.28}, "thermal_conductivity": {"method": "Calculated by the harmonic theory of Allen and Feldman, in r²SCAN+rVV10 without spin, by our plane-wave PAW DFT code. That relaxed each cell's atoms again at its volume, to 0.003 eV/Å, and found its force constants by perturbation theory, at 500 eV and Γ. They were interpolated to 4×4×4 wavevectors, with the long-ranged forces of the Born charges. A mode's diffusivity sums its couplings to the others by the heat flux, and we gave that sum's delta function a Gaussian's standard deviation of 1.1 meV, which is four spacings of the lower half of the modes. The modes have Bose–Einstein statistics, and the structure is frozen at every temperature. Anharmonicity, the long free paths of sound waves, any electrons' heat and a film's interfaces are left out.", "known_error": "It usually reads low, and it failed its check on films. For about 55 bulk oxide glasses at room temperature, it gave a median 0.8 of the measured value, and 0.65 to 1.1 for eight in ten. About a quarter of those were measured as diffusivities, which we multiplied by our own heat capacities. For 19 oxide and nitride films the median was 0.8 too, but that range was 0.5 to 1.6, and it predicted the changes between one laboratory's films no better than assuming none. In–Zn and In–Ga–Zn oxides read 0.45 to 0.75, and no oxide of Hf or Zr could be checked. Other temperatures are nearly unchecked, and the cold values can be much lower still, as Si₃N₄'s was at 100 K.", "numerical_tests": "In tests on three to fourteen oxide cells each, other k-points, a higher cutoff or HSE06 moved the value at 300 K by under 2%. Twice the atoms moved Al₂O₃'s by 2%, and SiO₂'s by −1 ± 8%. VASP's force constants, with our own sum, agreed within 3% in two cells.", "cautions": ["Some of these results are doubtful; see the notes after them."], "at_300_k_w_per_m_k": 0.934, "its_standard_error_over_the_cells": 0.02, "by_cell_at_300_k_w_per_m_k": {"1": 0.988, "2": 0.86, "3": 0.96, "4": 0.939, "5": 0.906, "6": 0.955}, "thermal_diffusivity_at_300_k_mm2_per_s": 0.366, "by_temperature_w_per_m_k": {"100 K": 0.44, "150 K": 0.627, "200 K": 0.765, "250 K": 0.864, "300 K": 0.934, "400 K": 1.02, "500 K": 1.07, "600 K": 1.1}, "notes_on_the_results": {"cautions": ["In cells 2 and 5, some interpolated modes away from Γ are imaginary, and are left out."]}}, "minimum_thermal_conductivity": {"method": "Cahill and Pohl's formula, for comparison, with the speeds of sound from Voigt's averages of VASP's r²SCAN+rVV10 elastic constants. For those a learned potential proposed how the ions follow a strain.", "known_error": "For about 75 oxides and nitrides, the value at 300 K was a median 1.0 times the measured one, and 0.7 to 1.6 for eight in ten. Such cells' Young's moduli average about a fifth under the measured ones, so the speeds are probably a tenth low.", "longitudinal_and_transverse_speeds_km_per_s": [5.33, 2.71], "at_300_k_w_per_m_k": 0.99, "at_high_temperature_w_per_m_k": 1.1}, "thermodynamics": {"method": "Our harmonic sums over the same r²SCAN+rVV10 modes of our DFT code, at constant volume.", "known_error": "They weren't checked against measurements. They leave out anharmonicity, expansion, the glass transition and the configurational entropy.", "heat_capacity_j_per_g_k": {"100 K": 0.139, "150 K": 0.215, "200 K": 0.275, "250 K": 0.319, "300 K": 0.351, "400 K": 0.391, "500 K": 0.414, "600 K": 0.427}, "vibrational_entropy_at_300_k_j_per_k_and_mole_of_atoms": 19.4, "zero_point_energy_mev_per_atom": 67.9}, "vibrations": {"method": "Our sums over the same harmonic r²SCAN+rVV10 modes and Allen–Feldman diffusivities of our DFT code, with the cells pooled. A participation ratio is 1 where all atoms share a mode's energy equally.", "known_error": "They weren't checked against measurements. In four cells of various glasses, VASP's wavenumbers agreed within about 5 cm⁻¹ (root mean square). So small a cell describes the lowest band poorly, and overstates a localised mode's participation ratio.", "columns": ["per cent of the modes", "their mean diffusivity in mm²/s", "per cent of the conductivity at 300 K", "their mean participation ratio at Γ", "per cent of the infrared intensity at Γ, by the Born charges of every cell"], "by_wavenumber_per_cm": {"0 to 50": [1.5, 0.933, 4.9, 0.19, 0.2], "50 to 100": [6.5, 0.53, 12.3, 0.23, 0.7], "100 to 150": [9.1, 0.433, 13.7, 0.27, 1.4], "150 to 200": [8.9, 0.4, 12.0, 0.34, 3.4], "200 to 250": [8.7, 0.342, 9.8, 0.39, 7.3], "250 to 300": [8.3, 0.321, 8.4, 0.4, 10.7], "300 to 350": [7.7, 0.307, 7.0, 0.41, 15.7], "350 to 400": [7.5, 0.323, 6.7, 0.38, 16.5], "400 to 450": [7.4, 0.34, 6.5, 0.38, 13.2], "450 to 500": [7.4, 0.318, 5.6, 0.35, 11.1], "500 to 550": [6.9, 0.299, 4.5, 0.32, 6.7], "550 to 600": [5.5, 0.276, 3.0, 0.3, 4.9], "600 to 650": [3.7, 0.267, 1.8, 0.28, 2.4], "650 to 700": [3.5, 0.295, 1.6, 0.3, 1.7], "700 to 750": [3.8, 0.271, 1.5, 0.24, 1.8], "750 to 800": [2.6, 0.177, 0.6, 0.16, 1.3], "800 to 850": [0.7, 0.079, 0.1, 0.07, 0.6], "850 to 900": [0.4, 0.044, 0.0, 0.03, 0.4]}}, "dielectric_response": {"method": "Perturbation theory in r²SCAN+rVV10 by our DFT code, on a shifted 2×2×2 mesh, with the ions' part from the harmonic modes at Γ. One soft mode can dominate that part in a cell, so these are medians over every cell.", "known_error": "These weren't themselves checked against measurements. In 356 oxide cells both constants were a median 2% above those of a method in VASP, whose static constant erred by about 25% against measured oxides. That one was 1.6 to 1.8 times too high for five of nine films with much La or Zr, and only 0.4 to 0.6 of the four highest measured constants, those of Nb₂O₅, SrTa₂O₆, LaLuO₃ and a bismuth borate.", "electronic_dielectric_constant": 4.66, "static_dielectric_constant": 23.7, "mean_born_charges_e": {"Hf": 5.04, "O": -2.55, "Zr": 5.15}}, "notes_on_the_results": {"remarks": ["1 of the 6 melts showed Bragg peaks at first, and ended amorphous only when cooled again, faster."]}, "run_times": ["r²SCAN+rVV10 relaxation, perturbation theory with a field and Allen–Feldman sums in our DFT code, 6 runs (102 atoms): 511 to 906 s each on 16 vCPUs (AMD EPYC)."]}